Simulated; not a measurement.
{"material": "amorphous SiO₂/largely crystalline HfO₂ with an oxide layer of 75% P and 25% Al", "family": "dipole layers between amorphous silica and largely crystalline hafnia", "design": {"dopant": "P", "codopant": "Al", "share": 25}, "added_cations_1e14_per_cm2": {"Al": 1.81, "P": 5.44}, "method": "Learned potentials made this structure. NEP89 quenched the two films, and PET-MAD relaxed them, and then, with every mass set to 25 u, melted the middle of the stack at 5000 K, held it at 3200 K for 4.5 ps, cooled it to 1400 K in 9 ps and then to 100 K, and relaxed it. r²SCAN at 500 eV (PAW, Γ point, dipole correction) then relaxed it for up to 12 steps, towards 0.12 eV/Å. Atoms tagged 0 stayed where the potentials put them, and those tagged 2 moved as one body. The undoped stacks' and crystalline oxides' values were calculated beforehand in the DFT code, with the same PAW files. A threshold shift is the vacuum step of a blank, which is the same stack with a layer of HfO₂, less this stack's. In trials with P alone, no chain of bonds joined the silica to the hafnia in 3 of 16 cells. The shift of such a cell is that of two separate faces with the oxide between them, and not of a bonded gate stack.", "check_against_measurements": "This method missed its check: for six elements, differences between mean shifts were 0.32 V off, where 0.25 was allowed and predicting no change gives 0.44. That supports a large change's direction, and not its size. The other quantities are unchecked. Measured with Al alone, in other stacks: +40 mV for each 10¹⁴/cm² (Suarez-Segovia et al., IEEE Electron Device Letters), and +0.12 V for 0.56 nm of its oxide (Zheng et al., IEEE Transactions on Electron Devices, 2022). No measured shift was compared for P.", "limits": "There is no silicon channel, gate metal or fixed charge, and the layer was put at the interface by hand. The potentials have no explicit long-range electrostatics. PET-MAD's energies favour large dipoles more than r²SCAN's do, so it probably exaggerates differences between layers. The slab's free faces can set its gap. The melt's height is fixed by an assumed volume for each oxide, which the added thickness mostly repeats.", "note": "This is one small glass. Its step scatters from glass to glass by 0.6 to 1.2 V, depending on the layer, so only the mean of many is a prediction. A state's shares are as the DFT code divides it among the atoms, and another division would give other shares.", "zero_of_the_shifts": "The blank only adds HfO₂ to HfO₂, which should shift nothing, yet its vacuum step lies 0.26 ± 0.05 V from that of the stack with no layer, for an unknown cause. So the zero of these shifts is unsure by about that much, and those from the blank were mostly more negative than the measured ones.", "threshold_shift_of_all_cells_V": {"mean": -0.291, "standard_error": 0.093, "cells": 126, "mean_from_the_stack_with_no_layer": -0.027}, "r2SCAN": {"vacuum_step_hafnia_less_silica_eV": -0.756, "slab_gap_eV": 4.17, "highest_filled_state_shares": {"O": 0.94, "Si": 0.0, "Hf": 0.05, "P": 0.0, "Al": 0.0}, "lowest_empty_state_shares": {"O": 0.44, "Si": 0.0, "Hf": 0.52, "P": 0.03, "Al": 0.01}, "threshold_shift_V": -0.828, "largest_force_left_eV_per_angstrom": 0.104, "dopants": {"Al": {"effective_coordination_number": 5.37, "oxygen_bond_angstrom": 1.874, "share_of_its_oxygens_on_Si": 0.0, "share_of_its_oxygens_on_Hf": 0.64}, "P": {"effective_coordination_number": 3.79, "oxygen_bond_angstrom": 1.525, "share_of_its_oxygens_on_Si": 0.09, "share_of_its_oxygens_on_Hf": 0.7}}, "Si_O_Si_bridges": 47, "oxygens_on_one_Si": 2, "O_O_bonds": 0}, "structure_from_the_learned_potentials": {"cell_angstrom": [10.5, 10.5, 30.0], "elements": "O O Si O O O O Si O O O Si O O O Si O Si Si O O O O O O O Si O Si Si O O O Si O O Si O Si O Si O O O O Si O O Si O Si O O O O Si O O Si O O Si Si O O Si Si O Si Si O O O Hf O Hf O Hf Hf Hf Hf Hf O O O O O Hf O O O O O O O Hf O Hf O Hf O Hf O O Hf O Hf O Hf O O O Hf O O O O Hf O O O O O Hf O Hf Hf O O O Hf O Hf O O O O Hf O Hf O O O O P P O O O O O O O O Al O Al P O P O O O O O P O O P O", "tags": "01110110011110011111010011011001010100000110011000001100011110110000110111122212122222121112121122212221112212111122212212121121121111112222212111111111111111111111111111", "positions_angstrom": [[8.967, 6.445, 8.316], [10.245, 9.946, 12.639], [1.12, 3.308, 11.933], [5.096, 6.657, 9.934], [9.405, 0.626, 8.202], [8.587, 6.141, 12.606], [9.144, 4.934, 10.372], [9.169, 3.607, 6.447], [5.308, 5.463, 5.488], [6.621, 2.618, 13.963], [7.959, 8.777, 12.745], [7.656, 7.356, 12.045], [3.693, 7.718, 11.814], [7.286, 8.563, 8.08], [1.901, 3.538, 7.729], [0.928, 0.228, 11.876], [8.548, 10.397, 10.649], [2.0, 4.326, 9.117], [9.731, 10.281, 9.53], [2.946, 9.388, 9.825], [4.008, 9.13, 7.569], [3.576, 4.729, 9.298], [6.119, 5.39, 7.921], [0.86, 5.498, 8.989], [4.704, 10.267, 11.502], [8.163, 0.957, 12.967], [3.455, 10.267, 8.564], [7.895, 3.573, 12.088], [3.426, 9.256, 11.372], [6.698, 5.622, 6.369], [3.082, 10.198, 5.407], [0.594, 0.243, 10.272], [2.336, 0.606, 7.74], [8.691, 10.12, 12.253], [7.866, 4.524, 6.022], [0.984, 1.762, 12.348], [9.377, 0.523, 6.575], [7.292, 7.122, 6.013], [1.704, 3.716, 6.126], [3.676, 7.601, 5.273], [1.979, 0.696, 6.145], [2.254, 9.908, 12.261], [6.133, 6.982, 12.356], [3.804, 6.419, 7.453], [4.608, 0.813, 9.087], [3.872, 3.642, 12.452], [6.369, 1.717, 11.218], [8.884, 2.026, 6.123], [8.414, 7.812, 8.99], [9.402, 3.874, 8.032], [4.685, 5.792, 8.644], [0.396, 0.261, 5.998], [1.44, 3.414, 10.341], [2.339, 3.989, 12.708], [2.661, 4.949, 5.563], [9.754, 5.168, 8.937], [0.123, 4.007, 5.765], [10.376, 4.153, 12.498], [7.24, 2.186, 12.513], [4.554, 5.033, 11.997], [7.839, 7.517, 10.454], [7.172, 8.71, 6.446], [8.993, 4.724, 11.937], [3.994, 2.415, 11.361], [8.358, 9.813, 6.077], [4.127, 9.036, 5.952], [3.829, 6.07, 5.87], [2.122, 2.226, 5.57], [4.822, 6.573, 11.536], [4.912, 1.189, 10.726], [5.762, 9.239, 5.78], [9.759, 8.724, 9.098], [5.7, 3.886, 15.955], [7.262, 2.98, 19.448], [9.144, 2.122, 19.136], [3.87, 9.441, 23.192], [0.368, 5.56, 24.672], [2.117, 1.604, 24.295], [4.037, 8.211, 19.27], [7.365, 4.197, 23.202], [5.453, 5.573, 20.457], [2.118, 6.857, 24.3], [9.108, 5.607, 22.72], [7.37, 8.005, 24.727], [9.106, 0.356, 22.709], [0.368, 8.003, 24.723], [3.786, 9.563, 21.103], [0.368, 4.194, 23.197], [7.759, 9.584, 21.13], [1.19, 0.654, 18.352], [3.509, 1.641, 20.577], [5.621, 8.327, 22.911], [3.852, 4.305, 21.138], [2.117, 5.606, 22.717], [0.108, 6.969, 21.057], [0.105, 7.75, 17.76], [7.365, 2.752, 24.725], [7.367, 9.443, 23.192], [9.114, 3.081, 22.908], [8.942, 5.994, 20.602], [9.117, 8.327, 22.908], [0.367, 9.442, 23.194], [7.362, 0.31, 24.666], [0.586, 4.433, 21.126], [4.954, 0.28, 17.249], [0.25, 9.791, 20.974], [9.113, 1.606, 24.294], [5.616, 3.08, 22.911], [2.056, 0.088, 20.325], [5.619, 5.609, 22.719], [0.824, 1.722, 20.642], [4.398, 8.614, 17.028], [10.104, 2.302, 17.353], [3.723, 10.297, 18.848], [3.869, 0.307, 24.665], [2.119, 3.077, 22.906], [0.368, 2.75, 24.718], [9.163, 0.544, 20.619], [5.615, 0.357, 22.707], [3.868, 8.002, 24.722], [7.125, 6.914, 20.53], [2.118, 8.327, 22.908], [9.1, 7.602, 19.145], [5.619, 6.856, 24.305], [5.884, 9.174, 19.44], [2.155, 3.191, 20.643], [5.616, 1.603, 24.295], [6.791, 9.813, 16.831], [3.899, 6.943, 20.863], [0.36, 0.309, 24.665], [5.306, 0.47, 20.444], [5.217, 1.479, 15.632], [1.886, 6.356, 20.781], [8.639, 0.973, 16.761], [7.145, 5.66, 17.083], [7.14, 1.572, 20.809], [7.364, 5.56, 24.682], [9.116, 6.857, 24.304], [3.864, 2.749, 24.725], [3.868, 4.194, 23.199], [2.115, 0.354, 22.712], [1.567, 6.257, 17.299], [3.868, 5.559, 24.674], [7.344, 4.359, 21.015], [2.108, 4.887, 17.685], [8.547, 5.175, 17.318], [3.021, 0.494, 16.487], [5.773, 4.217, 18.882], [5.824, 1.469, 18.639], [4.3, 3.162, 13.963], [1.3, 9.179, 16.814], [8.728, 4.834, 18.863], [0.665, 1.099, 16.064], [8.354, 10.05, 18.808], [7.557, 8.519, 19.739], [8.851, 3.779, 16.692], [5.316, 5.16, 17.306], [5.452, 2.811, 14.955], [3.491, 4.603, 17.165], [8.248, 10.078, 17.226], [4.937, 6.419, 15.855], [9.188, 8.969, 16.77], [2.191, 4.898, 19.269], [1.94, 7.999, 19.327], [4.954, 6.503, 18.624], [4.789, 7.885, 15.754], [1.126, 3.717, 17.432], [4.907, 8.668, 14.538], [1.593, 0.185, 16.887], [9.584, 6.195, 16.879]]}, "structure_after_r2SCAN": {"cell_angstrom": [10.5, 10.5, 30.0], "elements": "O O Si O O O O Si O O O Si O O O Si O Si Si O O O O O O O Si O Si Si O O O Si O O Si O Si O Si O O O O Si O O Si O Si O O O O Si O O Si O O Si Si O O Si Si O Si Si O O O Hf O Hf O Hf Hf Hf Hf Hf O O O O O Hf O O O O O O O Hf O Hf O Hf O Hf O O Hf O Hf O Hf O O O Hf O O O O Hf O O O O O Hf O Hf Hf O O O Hf O Hf O O O O Hf O Hf O O O O P P O O O O O O O O Al O Al P O P O O O O O P O O P O", "tags": "01110110011110011111010011011001010100000110011000001100011110110000110111122212122222121112121122212221112212111122212212121121121111112222212111111111111111111111111111", "positions_angstrom": [[8.967, 6.445, 8.316], [10.2, 10.092, 12.706], [1.082, 3.318, 11.857], [5.119, 6.666, 9.913], [9.405, 0.626, 8.202], [8.575, 6.137, 12.591], [9.13, 4.909, 10.366], [9.169, 3.607, 6.447], [5.308, 5.463, 5.488], [6.32, 2.589, 13.825], [7.986, 8.788, 12.749], [7.664, 7.375, 12.046], [3.669, 7.708, 11.743], [7.286, 8.563, 8.08], [1.901, 3.538, 7.729], [0.926, 0.257, 11.907], [8.532, 10.414, 10.664], [1.981, 4.318, 9.114], [9.715, 10.293, 9.547], [2.923, 9.409, 9.822], [4.008, 9.13, 7.569], [3.553, 4.744, 9.311], [6.119, 5.39, 7.921], [0.86, 5.498, 8.989], [4.626, 10.322, 11.522], [8.043, 0.994, 12.964], [3.455, 10.267, 8.564], [7.784, 3.607, 12.107], [3.391, 9.26, 11.372], [6.698, 5.622, 6.369], [3.082, 10.198, 5.407], [0.565, 0.265, 10.307], [2.336, 0.606, 7.74], [8.654, 10.173, 12.277], [7.866, 4.524, 6.022], [1.147, 1.79, 12.356], [9.377, 0.523, 6.575], [7.292, 7.122, 6.013], [1.704, 3.716, 6.126], [3.676, 7.601, 5.273], [1.979, 0.696, 6.145], [2.185, 9.829, 12.267], [6.128, 7.047, 12.34], [3.804, 6.419, 7.453], [4.608, 0.813, 9.087], [3.793, 3.718, 12.323], [6.341, 1.724, 11.125], [8.884, 2.026, 6.123], [8.414, 7.812, 8.99], [9.402, 3.874, 8.032], [4.685, 5.792, 8.644], [0.396, 0.261, 5.998], [1.332, 3.349, 10.25], [2.278, 4.21, 12.436], [2.661, 4.949, 5.563], [9.754, 5.168, 8.937], [0.123, 4.007, 5.765], [10.283, 4.034, 12.478], [7.12, 2.204, 12.468], [4.614, 5.059, 11.981], [7.84, 7.521, 10.453], [7.172, 8.71, 6.446], [8.934, 4.703, 11.93], [3.962, 2.476, 11.259], [8.358, 9.813, 6.077], [4.127, 9.036, 5.952], [3.829, 6.07, 5.87], [2.122, 2.226, 5.57], [4.836, 6.602, 11.514], [4.869, 1.211, 10.697], [5.762, 9.239, 5.78], [9.751, 8.735, 9.112], [5.364, 3.696, 15.866], [6.788, 2.882, 19.117], [8.663, 2.003, 18.776], [3.363, 9.34, 22.844], [-0.138, 5.459, 24.324], [1.61, 1.504, 23.947], [3.511, 8.087, 18.927], [6.859, 4.096, 22.854], [4.956, 5.475, 20.136], [1.612, 6.756, 23.952], [8.602, 5.506, 22.372], [6.864, 7.904, 24.379], [8.599, 0.255, 22.361], [-0.139, 7.902, 24.375], [3.289, 9.452, 20.753], [-0.139, 4.093, 22.849], [7.204, 9.493, 20.772], [0.684, 0.562, 17.976], [3.026, 1.529, 20.236], [5.114, 8.226, 22.563], [3.327, 4.227, 20.786], [1.61, 5.505, 22.369], [-0.374, 6.856, 20.723], [-0.327, 7.64, 17.438], [6.859, 2.651, 24.377], [6.861, 9.342, 22.844], [8.608, 2.98, 22.56], [8.44, 5.92, 20.268], [8.61, 8.226, 22.56], [-0.14, 9.341, 22.846], [6.856, 0.209, 24.318], [0.112, 4.321, 20.772], [4.475, 0.122, 16.955], [-0.249, 9.691, 20.621], [8.607, 1.505, 23.946], [5.109, 2.979, 22.563], [1.561, 0.0, 19.978], [5.112, 5.508, 22.37], [0.338, 1.623, 20.271], [3.874, 8.466, 16.7], [9.628, 2.17, 16.985], [3.186, 10.172, 18.506], [3.363, 0.206, 24.317], [1.613, 2.976, 22.558], [-0.139, 2.649, 24.37], [8.661, 0.438, 20.265], [5.108, 0.256, 22.359], [3.362, 7.9, 24.374], [6.614, 6.83, 20.179], [1.611, 8.226, 22.56], [8.619, 7.51, 18.814], [5.113, 6.755, 23.957], [5.364, 9.073, 19.044], [1.667, 3.082, 20.279], [5.109, 1.502, 23.947], [6.322, 9.654, 16.498], [3.386, 6.844, 20.525], [-0.147, 0.208, 24.317], [4.832, 0.349, 20.12], [4.857, 1.32, 15.352], [1.388, 6.21, 20.43], [8.143, 0.852, 16.409], [6.689, 5.602, 16.824], [6.672, 1.488, 20.481], [6.858, 5.459, 24.334], [8.61, 6.756, 23.956], [3.358, 2.648, 24.376], [3.361, 4.093, 22.851], [1.608, 0.253, 22.364], [1.13, 6.13, 16.873], [3.361, 5.458, 24.326], [6.855, 4.268, 20.682], [1.64, 4.76, 17.292], [8.083, 5.075, 17.019], [2.557, 0.411, 16.145], [5.28, 4.109, 18.599], [5.324, 1.34, 18.323], [3.992, 3.143, 13.842], [0.858, 9.071, 16.462], [8.274, 4.719, 18.56], [0.188, 0.97, 15.679], [7.857, 9.947, 18.469], [7.048, 8.419, 19.374], [8.355, 3.677, 16.381], [4.852, 5.056, 17.034], [5.126, 2.692, 14.801], [3.04, 4.46, 16.819], [7.772, 9.953, 16.884], [4.502, 6.292, 15.532], [8.746, 8.871, 16.445], [1.673, 4.782, 18.881], [1.405, 7.833, 18.931], [4.45, 6.387, 18.3], [4.321, 7.752, 15.441], [0.662, 3.584, 17.033], [4.458, 8.566, 14.248], [1.124, 0.08, 16.52], [9.134, 6.074, 16.577]]}, "run_times": ["melt and quench of 2 cells with the learned potential PET-MAD, 64 runs (170 atoms): 2,314 to 6,516 s each on 4 vCPUs (AMD EPYC, Intel Xeon).", "r²SCAN relaxation, 128 runs (170 atoms): 113 to 1,440 s each on 16 vCPUs (AMD EPYC, Intel Xeon).", "HSE06 single point, 3 runs (170 atoms): 576 to 967 s each on 16 vCPUs (AMD EPYC, Intel Xeon)."]}